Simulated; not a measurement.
{"formula": "Hf2(CN2)N2", "space_group": "P-3m1", "property": "infrared spectrum", "method": {"name": "r²SCAN, from the harmonic vibrations at Γ and the Born charges", "program": "dft", "known_error": "In our tests of r²SCAN on 200 measured infrared and Raman lines of 41 crystals, half of the frequencies were within 1.6% and nine in ten within 7%, soft ones worst, but no intensity was compared with a measurement."}, "notes": ["By symmetry, the optical modes are 3A1g + 3Eg, seen in Raman spectra alone; and 3A2u + 3Eu, seen in infrared spectra alone.", "The lines are at their harmonic, transverse frequencies. Stability away from Γ wasn't calculated. Only some are described one by one, mostly the strongest. Intensities are areas, averaged over directions and for a mole of the formula as it's written. A relative one has the largest as 100, and is null where symmetry forbids the line. Brackets give the direction of the field that is absorbed. Only the main shares of the kinetic energy are given. A line with no motion named may still stretch bonds.", "The values leave out spin–orbit coupling.", "The remaining notes are on the crystal's structure and ground state.", "The gap in r²SCAN is typically 20 to 30% too narrow, by our tests."], "structure": {"cell": {"a": 3.515, "c": 8.041}, "sites": [["Hf", "2d", "1/3", "2/3", 0.3358], ["C", "1a", 0, 0, 0], ["N", "2c", 0, 0, 0.1524], ["N", "2d", "1/3", "2/3", 0.6057]], "relaxed_in": "r²SCAN", "starting_structure": "a calculated one, made by putting other elements into a structure from the Materials Project or the Crystallography Open Database and relaxing it with the learned potential PET-OMat"}, "values": {"infrared_active_lines": 6, "strongest_line_cm-1": 2112, "its_intensity_km_per_mol": 6315, "total_intensity_km_per_mol": 13170, "highest_polar_longitudinal_frequency_cm-1": 2237, "lines": [{"frequency_cm-1": 116, "symmetry": "Eg", "relative_intensity": null, "raman_active": true, "kinetic_energy": "Hf 94%"}, {"frequency_cm-1": 162, "symmetry": "Eu (⊥ c)", "relative_intensity": 12, "raman_active": false, "kinetic_energy": "N 61%, C 28%", "motion": "shifts CN₂ groups"}, {"frequency_cm-1": 272, "symmetry": "A2u (∥ c)", "relative_intensity": 16, "raman_active": false, "kinetic_energy": "N 65%, C 21%", "motion": "shifts CN₂ groups"}, {"frequency_cm-1": 561, "symmetry": "A2u (∥ c)", "relative_intensity": 20, "raman_active": false, "kinetic_energy": "N 93%", "motion": "stretches Hf–N"}, {"frequency_cm-1": 586, "symmetry": "Eu (⊥ c)", "relative_intensity": 60, "raman_active": false, "kinetic_energy": "N 94%", "motion": "stretches Hf–N"}, {"frequency_cm-1": 2112, "symmetry": "A2u (∥ c)", "relative_intensity": 100, "raman_active": false, "kinetic_energy": "C 71%, N 29%", "motion": "stretches C–N antisymmetrically"}], "all_absorbing_lines_cm-1": [162, 272, 561, 586, 642, 2112], "their_relative_intensities": [12, 16, 20, 60, 1, 100]}, "ground_state": {"method": "r²SCAN", "program": "dft", "energy_above_hull_meV_per_atom": 0, "magnetic_order": "none"}, "notes_on_the_results": {"notes": ["The Born charges, as means over directions and each element's atoms, are 4.88 for Hf, 2.06 for C and −2.95 for N."]}, "run_times": {"this_property": ["r²SCAN DFPT Γ-point phonons, permittivity and Born charges with their ground state (7 atoms, 144 k-points, 192-point k-mesh for the field's response in a reduced basis): 44 s on 16 vCPUs (AMD EPYC)."]}}